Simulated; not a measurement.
{"property": "core-level binding energies and their shifts (XPS)", "surface": "AlN(10-10), with one NH₂ on each top Al and one H on each top N", "species": "BCl3 (boron trichloride), adsorbed whole. Its B is bonded to 1 N of the surface. It accepts 3 hydrogen bonds.", "structure_from": "r²SCAN+rVV10 in our DFT code relaxed it, after a search with a learned potential. It's the lowest structure found in which the adsorbate stays whole, and its reactions, which may lead lower, weren't searched for. In that functional it lies at -1.74 eV from the clean slab and the free adsorbate.", "series": ["Core levels after adsorption of BCl3 on AlN(10-10), changing how the surface is ended"], "slab": "The slab was cut from the bulk crystal, with 4 bilayers and the same ending on its back. That and the lowest 2 bilayers are held. The best arrangements from annealing with the learned potential PET-MAD-S were at most 0.01 eV lower in DFT. Here its cell has 48 Al, 60 N, 36 H, B and 3 Cl in all, on 0.93 nm², which makes 1.08 of the added species per nm².", "definition": "A binding energy is the energy that takes one electron out of that atom's core shell, with the other electrons relaxed and the nuclei held, as in the main line of an X-ray photoelectron spectrum (XPS). It counts from the clean face's vacuum level, with the substrate's own lines held where they are on the clean face, as spectra are aligned in practice. A measured spectrum counts from the sample's Fermi level, and so lies several eV lower, so it's the distances between the lines here, the substrate's included, that compare with one. A shift is this line less the other, so that a positive one is a higher binding energy. Its initial-state part is the change in the depth of the shell's Kohn–Sham level without a hole, and its final-state part is the rest, which is negative where the hole is better screened. Satellites, multiplets and vibrations are left out.", "method": "Plane-wave PAW DFT in VASP 6.6.1, in r²SCAN, HSE06 and PBEsol, all on that one structure, with a cutoff of 450 eV, real-space projectors, Gaussian smearing of 0.05 eV, the Γ point, and the Coulomb kernel cut off across the vacuum. The PAW files are Al_GW, N_GW, H, B and Cl_GW. Each energy is the difference of two self-consistent total energies, with and without the hole (ΔSCF). The hole is spherical and has no spin, and the rest of the core is frozen. The runs have no spin. The electron leaves the slab. Our own classical correction turns the thin slab, with a hole in every cell, into a thick solid with one hole. It treats the hole as a charge in a layered dielectric (after Komsa and Pasquarello, Phys. Rev. Lett. 110, 095505, 2013), whose permittivity is the slab's own answer to a field in r²SCAN. With a hole the bands' fillings are held, with few or no empty bands, so VASP's warnings of too few bands and of their order are expected. The energy is minimised until a step gains under 3 meV, or for at most 16 steps (twice, if those still gain over 30), in PBEsol from the ground state's orbitals, and then in each other functional from the last one's. That aims at the state which grows out of the ground state, though where the hole pulls an empty level down, electrons can drift into it. Charges are Bader's, from critic2, and count the hole's own. They're only a rough guide to a shift, since a hole makes its atom's basin swell, and the border between two atoms of one element moves easily. So a species' gain of Bader electrons overstates what the hole draws from the slab, most of all where its atom is bonded to the surface. A bond here is a distance within about 0.4 Å of the sum of two covalent radii.", "scale": "The calculation gives only differences, so each functional is made to match one measured line of each element, which no shift depends on: B 1s at 199.98 eV in BCl3 gas (as given by Beach, 1985); Cl 2p3/2 at 207.39 eV in HCl gas (as given by Beach, 1985); N 1s at 405.52 eV in NH3 gas (as given by Jana and Herbert, 2023); Al 2p3/2 at 72.7 eV from the Fermi level in aluminium (as given by Preobrajenski et al., 2021), with HSE06 made to match r²SCAN on AlCl3 gas instead. ", "known_errors": "Our lab check was on OH, water and small molecules on oxides, half of them on TiO₂. r²SCAN missed 14 measured shifts between two lines of one element in one sample by 0.30 eV on average, or 11% of their mean size (HSE06 by 0.31 eV and PBEsol by 0.29 eV), and by 1.1 at most, and had the right sign in 14 of the 14 of 0.2 eV or more. It missed 4 distances between lines of unlike elements by 0.34 eV on average, or 0.16% (HSE06 by 0.26 eV and PBEsol by 0.53 eV), and by 0.5 at most. That met our own marks. It had no case like this one, with such a species on this sort of substrate, so these values' errors may be larger. The scale of Al is set in a metallic crystal, and carries over to other materials less well. On such scales r²SCAN's binding energies of gases were off from measurements by -0.1 to +0.1 eV for Sn, -1.2 to -0.3 eV for Ti, -1.1 to -0.3 eV for Cr, +0.3 to +0.4 eV for Fe and +0.2 to +0.9 eV for Co (at most 0.3%), and no other element was tested. A distance between such a line and another element's has that error too, and shifts between like compounds should be surer. On the molecules by which we chose the PAW files, r²SCAN's shifts differed on average from those of all-electron PySCF, whose whole core relaxes, by 0.10 eV for B (3%; 5 molecules; 0.12 eV in the final-state part alone), 0.09 eV for Cl (3%; 7 molecules; 0.03 eV in the final-state part alone), 0.04 eV for N (1%; 8 molecules; 0.02 eV in the final-state part alone) and 0.15 eV for Al (6%; 6 molecules; 0.09 eV in the final-state part alone). In tests on a few insulators and semiconductors, a line moved by 0.03 eV on average and 0.16 at most with the holes twice as far apart, at the same coverage (21 holes, in PBEsol); by 0.03 eV on average and 0.10 at most with a thicker slab (9 holes, in PBEsol); by 0.01 eV on average and 0.08 at most with a finer k-mesh (15 holes, in PBEsol); by 0.03 eV on average and 0.13 at most with a cutoff of 600 eV and exact projectors (9 holes, in r²SCAN). Between our thin slabs of one compound, the distance of the substrate's own lines from each other varies by up to about 0.4 eV (0.7 in SrTiO₃). No shift of a surface species from a free molecule was checked against measurements, and such a one also has the error of the face's vacuum level. The lines are for this coverage, and include the field of the species in the other cells. In three PBEsol tests outside metals, a quarter of the coverage moved a line by 0.14 to 0.37 eV, or 14 to 27% of the species' change to the vacuum level. A line also depends on its structure: bonds 0.02 Å shorter moved one molecule's Hf 4f by 0.22 eV.", "substrate": {"about": "Its own lines are of a hole on one atom near the clean slab's middle, which is only 6 Å under its outermost atoms, moved by their initial-state shifts to the mean of that element's atoms there.", "binding_energy_eV": {"Al 2p3/2": {"r²SCAN": 77.44, "HSE06": 77.36, "PBEsol": 77.21}, "N 1s": {"r²SCAN": 400.87, "HSE06": 400.94, "PBEsol": 400.94}}, "electronic_permittivity_in_the_slab's_middle_in_r²SCAN": 4.1, "change_of_the_vacuum_level_from_the_clean_face's_in_r²SCAN_eV": 1.53}, "lines": [{"line": "B 1s", "atom": "B1", "which_is": "B in BCl3, bonded to 3 Cl, and to N of the surface", "atoms_like_it_with_itself": 1, "bond_lengths_ang": {"Cl": [1.83, 1.87, 1.87], "surface N": [1.58]}, "height_over_the_clean_face's_outermost_heavy_atom_ang": 1.4, "binding_energy_eV": {"r²SCAN": 196.74, "HSE06": 196.65, "PBEsol": 196.73}, "shifts": [{"from": "free BCl3's B bonded to 3 Cl", "eV": {"r²SCAN": -3.24, "HSE06": -3.33, "PBEsol": -3.25}, "initial-state_part_in_r²SCAN_eV": -1.85, "final-state_part_in_r²SCAN_eV": -1.39}], "in_r²SCAN": {"bader_charge_without_and_with_the_hole_e": [2.09, 0.73], "species'_gain_of_bader_electrons_with_the_hole": 0.59, "correction_for_the_hole's_images_already_included_eV": 4.2}}, {"line": "Cl 2p3/2", "atom": "Cl2", "which_is": "Cl in BCl3, bonded to B", "atoms_like_it_with_itself": 1, "bond_lengths_ang": {"B": [1.83]}, "height_over_the_clean_face's_outermost_heavy_atom_ang": 2.9, "binding_energy_eV": {"r²SCAN": 203.26, "HSE06": 203.25, "PBEsol": 203.24}, "shifts": [{"from": "free BCl3's Cl bonded to B", "eV": {"r²SCAN": -3.62, "HSE06": -3.64, "PBEsol": -3.62}, "initial-state_part_in_r²SCAN_eV": -2.48, "final-state_part_in_r²SCAN_eV": -1.14}], "in_r²SCAN": {"bader_charge_without_and_with_the_hole_e": [-0.72, 0.05], "species'_gain_of_bader_electrons_with_the_hole": 0.12, "correction_for_the_hole's_images_already_included_eV": 4.4}}, {"line": "Cl 2p3/2", "atom": "Cl3", "which_is": "Cl in BCl3, bonded to B", "atoms_like_it_with_itself": 2, "bond_lengths_ang": {"B": [1.87]}, "hydrogen_bonds": ["accepted from N, 2.33 Å from the H"], "height_over_the_clean_face's_outermost_heavy_atom_ang": 1.3, "binding_energy_eV": {"r²SCAN": 203.39, "HSE06": 203.37, "PBEsol": 203.38}, "shifts": [{"from": "free BCl3's Cl bonded to B", "eV": {"r²SCAN": -3.49, "HSE06": -3.52, "PBEsol": -3.48}, "initial-state_part_in_r²SCAN_eV": -2.08, "final-state_part_in_r²SCAN_eV": -1.41}], "in_r²SCAN": {"bader_charge_without_and_with_the_hole_e": [-0.72, 0.01], "species'_gain_of_bader_electrons_with_the_hole": 0.14, "correction_for_the_hole's_images_already_included_eV": 4.16}}, {"line": "N 1s", "atom": "N4", "which_is": "surface N bonded to 2 H and Al, and to B of the species", "atoms_like_it_with_itself": 1, "bond_lengths_ang": {"H": [1.03, 1.03], "Al": [1.95], "species B": [1.58]}, "hydrogen_bonds": ["donated to N, 2.26 Å from the H", "donated to N, 2.25 Å from the H"], "height_over_the_clean_face's_outermost_heavy_atom_ang": 0.1, "binding_energy_eV": {"r²SCAN": 403.74, "HSE06": 403.81, "PBEsol": 403.63}, "shifts": [{"from": "the substrate's own line", "eV": {"r²SCAN": 2.87, "HSE06": 2.87, "PBEsol": 2.69}, "initial-state_part_in_r²SCAN_eV": 1.9, "final-state_part_in_r²SCAN_eV": 0.97}], "in_r²SCAN": {"bader_charge_without_and_with_the_hole_e": [-1.72, -1.53], "correction_for_the_hole's_images_already_included_eV": 3.98}}], "agreement_of_the_functionals": {"shifts_whose_sign_they_agree_on": 4, "shifts_whose_sign_they_disagree_on": 0, "their_mean_span": "0.08 eV, or 2% of the shifts' mean size"}, "clean_face's_top_atoms'_binding_energies_in_r²SCAN_eV": ["N bonded to 2 H and Al, 0.0 Å deep: 401.86", "N bonded to H and 3 Al, 1.8 Å deep: 401.85", "N bonded to 4 Al, 2.7 Å deep: 400.91"], "structure": {"about": "In Å, with z along the outward normal. The atoms with lines are numbered, and the rest of the species and the slab's nearest atoms follow.", "cell_ang": [[10.556, 0.0, 0.0], [-4.685, 8.773, 0.0], [0.0, 0.0, 27.0]], "atoms": ["B1 0.00 0.00 0.00", "Cl2 0.45 -0.91 1.53", "Cl3 0.81 1.68 -0.05", "N4 0.47 -0.87 -1.23", "Cl -1.84 0.31 -0.09", "H 0.00 -1.78 -1.08", "H 1.48 -0.99 -1.08", "Al 0.26 -0.46 -3.13", "H 2.85 0.69 -0.60", "H -2.16 -1.97 -0.60", "H -1.72 2.76 -0.78", "H 1.58 -2.97 -2.21", "H -0.76 1.48 -2.22", "H -3.55 0.07 -2.25", "H 0.23 4.25 -0.94", "H 1.94 3.00 -2.25", "H -3.81 2.37 -0.88", "N -0.62 1.19 -3.19", "N 3.32 0.26 -1.38", "N -2.08 -2.61 -1.38", "N -0.81 -1.72 -4.00", "N 1.90 -0.27 -4.01", "N 1.73 -3.21 -3.20", "N -4.56 1.87 -1.36", "N 0.97 4.80 -1.37", "N -3.34 -0.32 -3.18", "N -1.97 3.59 -1.29", "N 2.14 2.61 -3.18"]}, "run_times": ["the ground state of a slab in VASP, in PBEsol and then r²SCAN and then HSE06, with its answer to a field (148 atoms): 1,901 s on 16 vCPUs (AMD EPYC).", "a core hole of a slab in VASP, in PBEsol and then r²SCAN and then HSE06, 4 runs (148 atoms): 423 to 684 s each on 16 vCPUs (AMD EPYC, Intel Xeon)."]}